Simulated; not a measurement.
{"formula": "AgCuS", "space_group": "Pnma", "property": "large polarons", "method": {"name": "r²SCAN, by Fröhlich's model and Feynman's solution of it, from the band masses, the Born charges and the vibrations at Γ", "program": "dft", "known_error": "In our tests on six simple semiconductors and halides, the electrons' coupling lay within 20% of the value that follows from measurements in five (listed by Devreese, arXiv:cond-mat/0004497) and was half of it in CuCl (whose measured phonon we took from memory), and holes, edges of d or f bands and compounds of Pb, Bi or Po weren't tested."}, "notes": ["Masses are in electron masses, at the polar phonons' energy from each band edge, and α is the Fröhlich coupling. The model leaves out short-range forces, which can trap a carrier whatever its α.", "Here k is in the reciprocal vectors of the cell that is given.", "The remaining notes are on the crystal's structure and ground state.", "A measured crystal that otherwise matches it is reported with a distortion to a lower symmetry, which the calculated one lacks.", "r²SCAN puts Cu's and Ag's filled d levels too high, so such a compound's gap is typically 0.6 to 1.1 eV too narrow, and can close."], "caution": "Some of these results are doubtful; see the notes after them.", "values": {"electron_frohlich_coupling": null, "electron_polaron_binding_meV": null, "electron_polaron_mass_m_e": null, "hole_frohlich_coupling": null, "hole_polaron_binding_meV": null, "hole_polaron_mass_m_e": null, "mean_longitudinal_polar_phonon_meV": null}, "structure": {"cell": {"a": 8.156, "b": 3.98, "c": 6.577}, "sites": [["Ag", "4c", 0.0127, 0.25, 0.1787], ["Cu", "4c", 0.24, 0.25, 0.8015], ["S", "4c", 0.2268, 0.25, 0.4519]], "relaxed_in": "r²SCAN", "starting_structure": "a measured one from the Crystallography Open Database"}, "ground_state": {"method": "r²SCAN", "program": "dft", "energy_above_hull_meV_per_atom": 17, "magnetic_order": "none"}, "notes_on_the_results": {"notes": ["A polar vibration is so soft that the coupling depends on small errors in the forces. The lowest polar one lies at 31 cm⁻¹, and its kinetic energy is 95% Ag. Adding (2.5 meV)² to the square of each vibration's energy changes the coupling by more than our limit of 8%.", "ε∞ is 10.55 and ε₀ is 16.0, and 1/ε∞ − 1/ε₀, as a mean over directions, is 0.0311. The longitudinal polar modes that screen most lie between 4 and 37 meV. One mean stands for them only roughly. Of all this, only ε∞ counts as a value.", "Electrons, at Γ: the conductivity mass is 1.6, and α uses ⟨√m⟩² = 1.7. Summed over the polar modes, α is 1.51, and with a mean phonon of 12 meV the length √(ħ/2mω) is 13.8 Å. The polaron is bound by 18.3 meV, and its mass is 2.2. Another valley at a point near k = (0, 0.37, 0), 0.10 eV further from the gap, is left out. None of these numbers for the electrons counts as a value, since they rest on that soft vibration.", "Holes, at Γ: the conductivity mass is 0.55, and α uses ⟨√m⟩² = 0.76. Summed over the polar modes, α is 1.05, and with a mean phonon of 11 meV the length √(ħ/2mω) is 21.0 Å. The polaron is bound by 12.1 meV, and its mass is 0.71. With the band's anisotropy, the coupling is taken to add to the polaron's mass as α = 1.39 would in a round band. By direction and band, the masses run from about 0.23 to 3.6 or more, so one mass stands for them only roughly. None of these numbers for the holes counts as a value, since they rest on that soft vibration.", "With so narrow a calculated gap, ε∞ and a light band's mass can be far off, and the polarons' values with them.", "The remaining notes are on the crystal's structure and ground state.", "The crystal's relaxation began in space group Pmc2_1 with 12 atoms in the primitive cell, and ended within 0.03 Å of the higher symmetry of space group Pnma."]}, "run_times": {"this_property": ["r²SCAN DFPT Γ-point phonons, permittivity and Born charges with their ground state (12 atoms, 200 k-points, further k-points of its own for the field's response): 2.9 min on 16 vCPUs (AMD EPYC).", "r²SCAN single point with band energies, 4 runs (12 atoms, 108 k-points): from 16 s (bands at 10 k-points) to 31 s (bands at 56 k-points) on 4 vCPUs (AMD EPYC), summing to 81 s.", "Together these used 52 vCPU-minutes."]}}